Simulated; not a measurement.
{"formula": "Ti5VC4", "space_group": "C2/m", "property": "orbital make-up of the electronic states", "method": {"name": "r²SCAN, with Löwdin's projections of the states", "program": "our DFT code", "known_error": "In our tests on 61 crystals, our DFT code and VASP agreed within 0.05 eV on a centre and 1 point on a share nine times in ten, but another choice of orbitals often changes a share by 10 to 60% of itself, and typically moves a centre by 0.1 eV, or by 0.3 for an early metal's d and 0.7 for a metal's p."}, "notes": ["Our DFT code projects the states on free atoms' orbitals, made orthogonal by Löwdin's method, and our own script averages over energy, so counts and shares are approximate.", "A shell's centre is the mean energy of the middle 80% of its filled states, over all its element's atoms, and its marks are the means around their 10% and 90% points. Its count includes its share of the bonds, so a formally empty shell has one too.", "Energies are from the Fermi level, and states are counted down to −17 eV. A shell may have gaps between its marks, so its centre is a mean and needn't be a level. Weight in a distant band can pull a mark far out, and the centre too.", "Densities of states are of both spins, and are converged to about 5%, except beside narrow peaks and in dips. Those at the Fermi level are averaged over about 0.1 eV, so beside a steep edge they take in its tail.", "The rest of the states lies in shells that aren't named, such as most elements' outer s, or in no orbital, as between the atoms. Most metals' empty p shells aren't projected on, so their neighbours' counts and shares take in part of that weight."], "structure": {"cell": {"a": 13.105, "b": 3.054, "c": 6.039, "beta": 104.45}, "sites": [["Ti", "2a", 0, 0, 0], ["Ti", "4i", 0.3357, 0, 0.6484], ["Ti", "4i", 0.3376, 0, 0.1776], ["V", "2c", 0, 0, 0.5], ["C", "4i", 0.1684, 0, 0.5933], ["C", "4i", 0.4987, 0, 0.2515]], "relaxed_in": "r²SCAN", "starting_structure": "a calculated one from the Alexandria database"}, "values": {"filled_shells": {"Ti 3d": {"electrons_per_atom": 2.8, "centre_eV": -2.52, "lower_mark_eV": null, "upper_mark_eV": -0.4}, "V 3d": {"electrons_per_atom": 3.7, "centre_eV": -3.17, "lower_mark_eV": null, "upper_mark_eV": -0.7}, "C 2p": {"electrons_per_atom": 3.4, "centre_eV": -3.75, "lower_mark_eV": -5.4, "upper_mark_eV": -2.2}}, "states_at_the_fermi_level_per_eV_per_atom": 0.67, "mean_states_per_eV_per_atom_in_ranges_from_the_fermi_level": {"−1.5 to 0 eV": 0.5, "−0.3 to 0 eV": 0.45, "0 to 0.3 eV": 0.73, "0 to 1.5 eV": 0.64}, "shares_at_the_fermi_level_percent": {"Ti 3d": 78, "V 3d": 10, "C 2p": 7, "the rest": 6}, "states_at_the_fermi_level_per_eV_per_atom_of_its_element": {"Ti 3d": 1.03, "V 3d": 0.64, "C 2p": 0.11}}, "ground_state": {"method": "r²SCAN", "program": "our DFT code", "energy_above_hull_meV_per_atom": 109, "magnetic_order": "none"}, "repeats": [{"of": "the analysis of the shells", "report": ["Where the record gives no value, any figure that this repeat has for it isn't a value either.", "Our own script projected VASP's r²SCAN states of our DFT code's structure on free atoms' orbitals, made orthogonal by Löwdin's method, so counts and shares are approximate.", "Filled states per atom, of the shells that this analysis covers, with their centre, and in brackets their mean energies around the 10% and the 90% mark: Ti 3d, 2.8 electrons at −2.52 eV (−6.96 to −0.42); V 3d, 3.7 electrons at −3.18 eV (−7.37 to −0.73); C 2p, 3.4 electrons at −3.75 eV (−5.36 to −2.25).", "Energies are from the Fermi level, and states are counted down to −17 eV. A shell may have gaps between its marks, and a little weight in a distant band can pull either one far out."]}, {"of": "the analysis of the Fermi level", "report": ["Where the record gives no value, any figure that this repeat has for it isn't a value either.", "Our own script projected VASP's r²SCAN states of our DFT code's structure on free atoms' orbitals, made orthogonal by Löwdin's method, so counts and shares are approximate.", "States at the Fermi level, per eV and per atom of each element: Ti 3d 1.042, V 3d 0.651 and C 2p 0.113. So the states there are 78% Ti 3d, 10% V 3d, 7% C 2p and 6% in other orbitals.", "All the states, of both spins, per eV and atom: 0.672 at the Fermi level. Below it they average 0.446 over 0.3 eV and 0.500 over 1.5 eV, and above it 0.729 and 0.643.", "Within 1.5 eV of the Fermi level, and averaged over about 0.1 eV, that density is highest (0.86) at the upper end of that range. It is lowest (0.32) at −0.60 eV."]}], "notes_on_the_results": {"notes": ["Part of Ti 3d lies far down, among the s bands, which pull its lower mark down to −6.9 eV, so that isn't given as a value.", "Part of V 3d lies far down, among the s bands, which pull its lower mark down to −7.3 eV, so that isn't given as a value.", "Within 1.5 eV of the Fermi level the density of states, per eV and atom and averaged over about 0.1 eV, is highest (0.86) at the upper end of that range. Within 1.5 eV of the Fermi level it is lowest (0.32) at −0.60 eV."]}, "run_times": {"this_property": ["Our DFT code, r²SCAN single point with density of states (10 atoms, 864 k-points, 5,324-point k-mesh for the density of states): 50 s on 16 vCPUs (AMD EPYC)."]}}